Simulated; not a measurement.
{"formula": "MnCoRuSb", "space_group": "F-43m", "property": "optical response and colour of a metal", "method": {"name": "r²SCAN", "program": "dft", "known_error": "In our tests on 21 metals, its reflectance near 633 nm missed the measured one by 4 percentage points in the median, but by 19 to 28 in copper, TiN and AuAl₂, and in an earlier test by 38 in VN."}, "notes": ["The spectrum is that of independent particles, without local fields or spin–orbit coupling. The free electrons' damping isn't calculated, but taken as 0.1 eV. The transitions between bands are smeared by 0.1 eV, and their lifetimes, which would smooth peaks and dips, are left out.", "A reflectance is a flat surface's at normal incidence, and the colour is that of its mirror reflection in daylight. They and ε are means over polarisations. The film is free-standing and has that mean ε, and the sunlight is AM1.5G. The sphere is far smaller than the wavelength, and a value for a range is a mean over photon energy.", "These are the figures of the magnetic order that is given, and can change much with that order. The plasma energy and colour can be far off if the moments are false.", "The lowest plasmon is taken as the first energy at which ε₁ rises through zero with an ε₂ under 2, or under 5 if that zero is sharp. The strongest peak of energy loss can lie far higher. Over 8 eV ε₁ often grazes zero, so the plasmon can be many eV wide, and another zero could have counted. Its energy hasn't been tested against measurement.", "The remaining notes are on the crystal's structure and ground state.", "r²SCAN puts the magnetic metals Cr, Fe and Co too low in energy beside many of their compounds, so one that has been made can seem unstable, most of all where that element is among its competing phases.", "r²SCAN can give a metal moments that are too large, or that the real one lacks, and can choose the wrong order."], "structure": {"cell": {"a": 6.114}, "sites": [["Mn", "4a", 0, 0, 0], ["Co", "4c", 0.25, 0.25, 0.25], ["Ru", "4d", 0.75, 0.75, 0.75], ["Sb", "4b", 0.5, 0.5, 0.5]], "relaxed_in": "r²SCAN", "starting_structure": "a calculated one from the Open Quantum Materials Database"}, "values": {"unscreened_plasma_energy_of_free_electrons_eV": 4.26, "lowest_plasmon_eV": 20.87, "interband_onset_eV": null, "reflectance_percent": {"450 nm": 50, "550 nm": 48, "633 nm": 44, "650 nm": 43}, "permittivity_at_633_nm": {"ε1": 15, "ε2": 14}, "interband_ε2": {"0.5 eV": 22, "0.75 eV": 7.5, "1 eV": 7.1, "1.25 eV": 9.7, "1.5 eV": 10, "2 eV": 15, "3 eV": 18, "5 eV": 6.9}, "colour_CIELAB": {"L*": 75, "a*": -4, "b*": -2, "C*": 4}, "sunlight_absorbed_by_an_opaque_piece_percent": 52, "daylight_through_a_10_nm_film_percent": 22, "absorption_of_a_small_sphere_in_water_um2_per_um3": {"400 to 700 nm": 9.0, "700 to 1350 nm": 6.1}, "mean_interband_ε2_from_800_to_2500_nm": 10}, "ground_state": {"method": "r²SCAN", "program": "dft", "energy_above_hull_meV_per_atom": 43, "magnetic_order": "ferromagnetic"}, "notes_on_the_results": {"notes": ["The mean ε₁ first rises through zero at 0.96 eV, but with an ε₂ of 8.5 that is too damped to count as a plasmon. The lowest zero that is sharp, or has little loss, is the plasmon at 20.87 eV.", "Up to 8 eV, the mean ε₂ of the transitions between bands has local peaks of 23 at 2.4 eV and 9.9 at 6.2 eV. It is already over 1 at 0.3 eV, the lowest energy that is looked at, so no onset is given. A clear window, in which it stays under 1 just above the plasmon, is looked for only where the plasmon lies under 5 eV.", "Between 0.5 and 5 eV, a small sphere of it in water absorbs with its most prominent peak at 0.92 eV, where its cross-section for each volume is 12 μm² per μm³ and ε is −2.8 + 8.2i. By 5 eV that cross-section has risen further, to 72. The sphere's plasmon needs ε₁ near −3.5 and a small ε₂."]}, "run_times": {"this_property": ["r²SCAN single point with independent-particle optics (4 atoms, 15×15×15 k-mesh, 70 bands, k·p interpolation between the k-points, spin-polarised): 90 s on 4 vCPUs (AMD EPYC)."]}}